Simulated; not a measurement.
{"formula": "SrTi(BO3)2", "space_group": "R-3", "property": "refractive index and optical absorption", "method": {"name": "r²SCAN by independent particles, moved to HSE06's gap, without excitons, local fields, phonons or spin–orbit coupling", "program": "dft", "known_error": "In our tests on 54 crystals with direct gaps over 1.2 eV, it missed the refractive index measured below the gap by 3% on average, while Abbe numbers were about a quarter too high, and absorption near the edge was often only half the measured."}, "notes": ["The onsets share the error of HSE06's gap. In our tests on 35 oxides of early transition metals to which it gave over 4 eV, HSE06's gap was always wider than the measured one, mostly an edge of absorption, by 1.0 eV on average.", "The remaining notes are on the crystal's structure and ground state.", "In a wide-gap oxide of Ti, V, Nb, Ta, Mo or W, the gap in r²SCAN is typically 0 to 15% below the measured edge of absorption, by our tests."], "values": {"refractive_index_at_long_wavelengths": 1.87, "electronic_permittivity": 3.49, "refractive_index_at_589_nm": 1.91, "refractive_index_at_589_nm_by_polarisation": {"across c": 1.95, "along c": 1.83}, "birefringence_at_long_wavelengths": 0.113, "birefringence_at_589_nm": 0.124, "abbe_number": 29, "onset_of_direct_absorption_at_1_per_μm_eV": 4.96, "onset_above_band_gap_eV": 0.13, "onset_of_direct_absorption_at_10_per_μm_eV": 5.05, "direct_absorption_at_589_nm_per_μm": 0, "efficiency_of_an_ideal_solar_cell_0.5_μm_thick_by_direct_absorption_percent": 0.0}, "structure": {"cell": {"a": 4.916, "c": 16.144}, "sites": [["Sr", "3a", 0, 0, 0], ["Ti", "3b", 0, 0, 0.5], ["B", "6c", 0, 0, 0.2352], ["O", "18f", 0.026, 0.4291, 0.9045]], "relaxed_in": "r²SCAN", "starting_structure": "a calculated one, made by putting other elements into a structure from the Materials Project or the Crystallography Open Database and relaxing it with the learned potential PET-OMat"}, "ground_state": {"method": "r²SCAN", "program": "dft", "energy_above_hull_meV_per_atom": 8, "magnetic_order": "none"}, "notes_on_the_results": {"notes": ["Every transition is moved up by 1.36 eV, which makes the least direct gap 4.95 eV, as in HSE06. The band gap in HSE06 is 4.83 eV, and without phonons nothing is absorbed between the two.", "The transition across r²SCAN's least direct gap, at Γ, is weak: its Kane energy 2|p|²/m is 0.11 eV, as a mean over polarisations (0.00 across c and 0.33 along c). The first transition at that point whose mean Kane energy is 1 eV or more lies 0.49 eV higher. But absorption is strong just above that gap, so the transition across the least direct gap doesn't describe the edge.", "The polarisations' onsets lie close together: their spread, from where one reaches 1 per μm to where all do, is 0.01 eV.", "Up to 12 eV, the mean ε₂, smoothed, has 5 peaks, of which the lowest in energy and the most prominent are 4.4 at 5.4 eV, 3.9 at 6.1 eV, 3.2 at 8.0 eV and 3.3 at 8.9 eV."]}, "run_times": {"this_property": ["HSE06 single point with band energies (10 atoms, 4×4×4 k-mesh, bands at 3 k-points): 9 s on 16 vCPUs (AMD EPYC).", "r²SCAN single point with independent-particle optics, 2 runs (10 atoms, 196 k-points): 10 s (1 k-point for the optics, 27 empty bands) and 2.1 min (37 empty bands) on 4 vCPUs (AMD EPYC).", "Together these used 11 vCPU-minutes."]}}